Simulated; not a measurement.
{"material": "amorphous SiO₂/largely crystalline HfO₂ with an oxide layer of 50% B and 50% La", "family": "dipole layers between amorphous silica and largely crystalline hafnia", "design": {"dopant": "B", "codopant": "La", "share": 50}, "added_cations_1e14_per_cm2": {"B": 3.63, "La": 3.63}, "method": "Learned potentials made this structure. NEP89 quenched the two films, and PET-MAD relaxed them, and then, with every mass set to 25 u, melted the middle of the stack at 5000 K, held it at 3200 K for 4.5 ps, cooled it to 1400 K in 9 ps and then to 100 K, and relaxed it. r²SCAN at 500 eV (PAW, Γ point, dipole correction) then relaxed it for up to 12 steps, towards 0.12 eV/Å. Atoms tagged 0 stayed where the potentials put them, and those tagged 2 moved as one body. The undoped stacks' and crystalline oxides' values were calculated beforehand in the DFT code, with the same PAW files. A threshold shift is the vacuum step of a blank, which is the same stack with a layer of HfO₂, less this stack's.", "check_against_measurements": "This method missed its check: for six elements, differences between mean shifts were 0.32 V off, where 0.25 was allowed and predicting no change gives 0.44. That supports a large change's direction, and not its size. The other quantities are unchecked.", "limits": "There is no silicon channel, gate metal or fixed charge, and the layer was put at the interface by hand. The potentials have no explicit long-range electrostatics. PET-MAD's energies favour large dipoles more than r²SCAN's do, so it probably exaggerates differences between layers. The slab's free faces can set its gap. The melt's height is fixed by an assumed volume for each oxide, which the added thickness mostly repeats.", "note": "This is one small glass. Its step scatters from glass to glass by 0.6 to 1.2 V, depending on the layer, so only the mean of many is a prediction. A state's shares are as the DFT code divides it among the atoms, and another division would give other shares.", "zero_of_the_shifts": "The blank only adds HfO₂ to HfO₂, which should shift nothing, yet its vacuum step lies 0.26 ± 0.05 V from that of the stack with no layer, for an unknown cause. So the zero of these shifts is unsure by about that much, and those from the blank were mostly more negative than the measured ones.", "threshold_shift_of_all_cells_V": {"mean": -0.439, "standard_error": 0.071, "cells": 127, "mean_from_the_stack_with_no_layer": -0.179}, "r2SCAN": {"vacuum_step_hafnia_less_silica_eV": -1.798, "slab_gap_eV": 3.838, "highest_filled_state_shares": {"O": 0.94, "Si": 0.0, "Hf": 0.02, "B": 0.02, "La": 0.02}, "lowest_empty_state_shares": {"O": 0.39, "Si": 0.0, "Hf": 0.61, "B": 0.0, "La": 0.0}, "threshold_shift_V": 0.433, "largest_force_left_eV_per_angstrom": 0.095, "dopants": {"B": {"effective_coordination_number": 2.91, "oxygen_bond_angstrom": 1.37, "share_of_its_oxygens_on_Si": 0.27, "share_of_its_oxygens_on_Hf": 0.64}, "La": {"effective_coordination_number": 4.55, "oxygen_bond_angstrom": 2.376, "share_of_its_oxygens_on_Si": 0.59, "share_of_its_oxygens_on_Hf": 0.59}}, "Si_O_Si_bridges": 40, "oxygens_on_one_Si": 16, "O_O_bonds": 0}, "structure_from_the_learned_potentials": {"cell_angstrom": [10.5, 10.5, 29.0], "elements": "O O O O O Si Si O Si Si Si Si O O O O O O Si O O O Si O Si Si O Si Si O O O O O O Si O O O O Si O O O O Si Si Si O O O Si Si Si O O O O O O O Si O O O Si O O Si Si O O Hf O O O Hf Hf O O O O Hf O O Hf O O Hf O Hf O O O Hf O O O O O Hf Hf O O O O O O O Hf O O O O O O O Hf Hf Hf Hf O O O O O Hf O O Hf Hf O O Hf Hf O O Hf Hf O Hf Hf O O O B O O O O La La O La O B B O B O O O La O", "tags": "00011101110100101100001110110011101000110001010010101100001001111000111112211211212111211122221112222112222221121112112221112222221211211211122111111111111111111111", "positions_angstrom": [[0.65, 7.372, 8.621], [7.923, 1.244, 8.85], [8.606, 9.774, 5.837], [2.317, 2.663, 12.98], [2.261, 0.269, 11.578], [7.62, 6.908, 10.042], [7.054, 9.508, 6.28], [6.61, 7.879, 10.883], [7.962, 2.849, 9.19], [5.918, 8.187, 12.315], [3.577, 5.791, 7.212], [2.241, 8.672, 16.14], [9.646, 9.429, 8.145], [1.666, 3.479, 5.285], [9.05, 7.654, 10.145], [0.365, 2.667, 7.383], [2.803, 4.246, 10.97], [2.378, 7.699, 14.861], [6.63, 6.561, 7.015], [2.725, 1.775, 6.906], [2.504, 6.864, 6.613], [7.392, 6.573, 8.46], [3.035, 1.238, 12.713], [0.068, 1.384, 10.975], [6.201, 4.522, 10.837], [6.426, 0.661, 8.587], [5.614, 0.4, 9.934], [9.842, 2.738, 11.528], [10.016, 9.482, 6.576], [9.395, 3.806, 5.512], [9.109, 3.261, 10.195], [8.938, 2.458, 12.809], [6.874, 0.447, 12.336], [0.58, 0.2, 6.394], [4.47, 1.527, 11.991], [1.262, 1.297, 7.396], [8.175, 3.65, 7.825], [7.003, 2.709, 5.586], [6.54, 3.23, 9.912], [2.868, 6.902, 10.88], [0.353, 3.848, 6.236], [1.536, 0.612, 8.825], [5.041, 6.431, 7.304], [4.874, 9.404, 12.017], [3.737, 4.37, 6.466], [5.197, 4.328, 16.535], [5.783, 1.675, 5.895], [3.136, 2.977, 5.901], [7.059, 8.843, 13.435], [4.432, 2.27, 5.168], [7.361, 8.237, 16.448], [7.929, 3.869, 6.239], [3.369, 5.556, 10.193], [1.121, 0.34, 10.399], [6.676, 9.743, 7.852], [6.801, 7.912, 6.11], [5.627, 1.62, 7.53], [6.175, 0.134, 5.453], [4.158, 4.889, 15.382], [0.434, 5.36, 6.853], [0.163, 8.031, 6.16], [10.183, 8.444, 9.323], [0.528, 9.302, 10.434], [7.521, 5.494, 10.818], [5.13, 7.001, 13.044], [0.928, 6.899, 7.066], [2.892, 5.455, 8.643], [7.207, 5.324, 6.128], [5.465, 0.364, 11.523], [1.901, 4.092, 12.303], [4.998, 5.377, 10.185], [2.026, 5.354, 13.291], [10.477, 2.953, 17.65], [1.611, 0.168, 21.819], [10.355, 8.273, 23.829], [6.934, 6.536, 20.15], [5.696, 5.281, 13.928], [3.358, 1.584, 22.303], [6.872, 0.426, 14.738], [0.351, 6.556, 20.065], [6.859, 0.214, 23.774], [3.102, 6.55, 20.076], [10.356, 6.833, 22.306], [3.548, 1.388, 20.208], [3.724, 4.089, 19.666], [8.37, 4.882, 19.644], [5.106, 7.947, 22.015], [1.052, 9.773, 15.899], [1.591, 0.538, 19.646], [5.195, 0.593, 18.346], [5.107, 9.421, 23.404], [8.618, 5.419, 21.82], [3.357, 0.215, 23.775], [8.604, 7.945, 22.018], [5.097, 2.512, 19.307], [1.421, 4.678, 17.863], [10.298, 1.29, 20.275], [6.853, 8.273, 23.832], [5.107, 2.699, 22.012], [6.859, 5.464, 23.775], [5.108, 4.17, 23.403], [1.628, 4.79, 19.8], [7.001, 9.442, 19.967], [10.36, 5.464, 23.779], [3.358, 5.466, 23.777], [3.358, 8.275, 23.83], [8.618, 0.167, 21.82], [1.61, 5.418, 21.82], [10.36, 0.213, 23.777], [8.664, 7.481, 14.593], [1.517, 1.8, 18.154], [8.608, 2.696, 22.017], [0.048, 3.641, 15.758], [2.949, 9.371, 19.741], [10.172, 7.549, 13.457], [1.607, 7.946, 22.019], [8.659, 6.612, 18.36], [1.575, 7.935, 19.267], [3.356, 6.835, 22.304], [6.855, 6.834, 22.306], [1.608, 9.42, 23.405], [6.501, 4.088, 19.593], [6.792, 1.551, 20.209], [10.012, 1.11, 16.013], [5.112, 0.172, 21.819], [10.359, 3.023, 23.827], [8.608, 9.419, 23.405], [6.856, 3.025, 23.828], [1.61, 2.696, 22.015], [1.61, 4.169, 23.404], [8.486, 0.58, 19.55], [3.36, 3.024, 23.829], [8.811, 4.528, 17.561], [4.996, 5.763, 19.571], [6.857, 1.586, 22.304], [10.238, 3.966, 19.734], [0.388, 9.49, 19.186], [8.611, 4.17, 23.404], [4.919, 9.856, 19.826], [8.764, 1.991, 18.221], [7.128, 8.016, 18.62], [10.359, 1.583, 22.303], [5.109, 5.42, 21.818], [1.779, 7.602, 17.327], [0.359, 3.936, 11.875], [9.023, 5.845, 17.244], [3.27, 0.496, 14.102], [4.823, 2.931, 17.292], [6.451, 3.998, 15.517], [7.494, 6.024, 14.051], [4.664, 0.707, 15.926], [1.845, 7.831, 12.603], [9.222, 9.396, 15.658], [1.584, 5.462, 15.636], [9.531, 6.368, 16.102], [10.334, 10.341, 15.877], [8.282, 9.227, 16.658], [5.387, 5.522, 17.621], [6.961, 10.3, 13.562], [8.346, 9.726, 17.912], [5.168, 7.952, 18.904], [3.56, 9.453, 16.581], [8.541, 2.696, 14.947], [5.854, 4.132, 12.369]]}, "structure_after_r2SCAN": {"cell_angstrom": [10.5, 10.5, 29.0], "elements": "O O O O O Si Si O Si Si Si Si O O O O O O Si O O O Si O Si Si O Si Si O O O O O O Si O O O O Si O O O O Si Si Si O O O Si Si Si O O O O O O O Si O O O Si O O Si Si O O Hf O O O Hf Hf O O O O Hf O O Hf O O Hf O Hf O O O Hf O O O O O Hf Hf O O O O O O O Hf O O O O O O O Hf Hf Hf Hf O O O O O Hf O O Hf Hf O O Hf Hf O O Hf Hf O Hf Hf O O O B O O O O La La O La O B B O B O O O La O", "tags": "00011101110100101100001110110011101000110001010010101100001001111000111112211211212111211122221112222112222221121112112221112222221211211211122111111111111111111111", "positions_angstrom": [[0.65, 7.372, 8.621], [7.923, 1.244, 8.85], [8.606, 9.774, 5.837], [2.356, 2.635, 12.933], [2.35, 0.262, 11.518], [7.646, 6.902, 10.028], [7.054, 9.508, 6.28], [6.621, 7.862, 10.855], [8.0, 2.838, 9.182], [5.991, 8.202, 12.301], [3.577, 5.791, 7.212], [2.432, 8.572, 16.081], [9.646, 9.429, 8.145], [1.666, 3.479, 5.285], [9.059, 7.673, 10.142], [0.365, 2.667, 7.383], [2.94, 4.206, 10.927], [2.498, 7.664, 14.761], [6.63, 6.561, 7.015], [2.725, 1.775, 6.906], [2.504, 6.864, 6.613], [7.392, 6.573, 8.46], [3.089, 1.219, 12.688], [0.123, 1.368, 11.008], [6.255, 4.523, 10.79], [6.426, 0.661, 8.587], [5.595, 0.408, 9.922], [9.927, 2.765, 11.477], [10.016, 9.482, 6.576], [9.395, 3.806, 5.512], [9.191, 3.243, 10.134], [9.02, 2.53, 12.764], [6.973, 0.452, 12.256], [0.58, 0.2, 6.394], [4.551, 1.536, 12.032], [1.262, 1.297, 7.396], [8.175, 3.65, 7.825], [7.003, 2.709, 5.586], [6.596, 3.199, 9.929], [3.006, 6.889, 10.847], [0.353, 3.848, 6.236], [1.536, 0.612, 8.825], [5.041, 6.431, 7.304], [4.949, 9.427, 12.032], [3.737, 4.37, 6.466], [5.401, 4.244, 16.414], [5.783, 1.675, 5.895], [3.136, 2.977, 5.901], [7.178, 8.856, 13.364], [4.432, 2.27, 5.168], [7.607, 8.16, 16.333], [7.929, 3.869, 6.239], [3.461, 5.535, 10.155], [1.158, 0.332, 10.395], [6.676, 9.743, 7.852], [6.801, 7.912, 6.11], [5.627, 1.62, 7.53], [6.175, 0.134, 5.453], [4.317, 4.804, 15.311], [0.434, 5.36, 6.853], [0.163, 8.031, 6.16], [10.194, 8.451, 9.322], [0.559, 9.3, 10.428], [7.583, 5.48, 10.793], [5.2, 7.039, 13.059], [0.928, 6.899, 7.066], [2.892, 5.455, 8.643], [7.207, 5.324, 6.128], [5.528, 0.38, 11.513], [2.002, 4.067, 12.231], [5.084, 5.369, 10.082], [2.164, 5.332, 13.203], [10.754, 2.788, 17.48], [1.885, -0.009, 21.67], [10.629, 8.096, 23.68], [7.213, 6.383, 20.003], [5.813, 5.306, 13.852], [3.632, 1.408, 22.153], [7.038, 0.437, 14.656], [0.596, 6.394, 19.948], [7.134, 0.038, 23.624], [3.371, 6.395, 19.946], [10.63, 6.656, 22.156], [3.825, 1.226, 20.065], [3.994, 3.943, 19.523], [8.644, 4.717, 19.468], [5.381, 7.771, 21.866], [1.254, 9.701, 15.978], [1.864, 0.371, 19.5], [5.448, 0.473, 18.18], [5.382, 9.244, 23.255], [8.892, 5.242, 21.67], [3.631, 0.038, 23.626], [8.878, 7.768, 21.868], [5.362, 2.378, 19.16], [1.682, 4.51, 17.723], [10.583, 1.136, 20.129], [7.128, 8.097, 23.683], [5.381, 2.522, 21.863], [7.133, 5.287, 23.625], [5.382, 3.994, 23.253], [1.891, 4.607, 19.65], [7.262, 9.307, 19.834], [10.634, 5.287, 23.63], [3.632, 5.289, 23.628], [3.632, 8.098, 23.68], [8.893, -0.009, 21.67], [1.884, 5.241, 21.671], [10.634, 0.036, 23.628], [8.82, 7.444, 14.452], [1.806, 1.659, 18.025], [8.882, 2.519, 21.868], [0.29, 3.528, 15.611], [3.226, 9.213, 19.614], [10.31, 7.546, 13.318], [1.881, 7.769, 21.869], [8.913, 6.462, 18.2], [1.842, 7.774, 19.177], [3.63, 6.658, 22.155], [7.129, 6.658, 22.156], [1.882, 9.244, 23.255], [6.764, 3.944, 19.428], [7.032, 1.389, 20.072], [10.239, 1.057, 16.022], [5.386, -0.005, 21.67], [10.634, 2.847, 23.677], [8.882, 9.242, 23.255], [7.13, 2.848, 23.679], [1.884, 2.519, 21.866], [1.884, 3.993, 23.255], [8.753, 0.459, 19.416], [3.634, 2.847, 23.68], [9.067, 4.392, 17.372], [5.266, 5.63, 19.441], [7.131, 1.409, 22.154], [10.504, 3.815, 19.587], [0.663, 9.327, 19.069], [8.885, 3.993, 23.254], [5.192, 9.728, 19.67], [8.989, 1.931, 18.161], [7.397, 7.886, 18.49], [10.633, 1.406, 22.153], [5.383, 5.244, 21.669], [2.014, 7.455, 17.237], [0.469, 3.955, 11.761], [9.253, 5.718, 17.065], [3.279, 0.443, 14.063], [5.067, 2.83, 17.149], [6.65, 3.994, 15.383], [7.622, 6.035, 13.88], [4.795, 0.623, 15.819], [1.987, 7.887, 12.516], [9.442, 9.374, 15.526], [1.766, 5.386, 15.512], [9.712, 6.262, 15.915], [10.55, 10.282, 15.859], [8.528, 9.152, 16.537], [5.63, 5.423, 17.497], [7.102, 10.308, 13.478], [8.625, 9.63, 17.795], [5.447, 7.822, 18.77], [3.789, 9.304, 16.488], [8.691, 2.658, 14.907], [5.863, 4.154, 12.313]]}, "run_times": ["melt and quench of 2 cells with the learned potential PET-MAD, 64 runs (164 atoms): 2,577 to 6,967 s each on 4 vCPUs (AMD EPYC, Intel Xeon).", "r²SCAN relaxation, 128 runs (164 atoms): 108 to 1,309 s each on 16 vCPUs (AMD EPYC, Intel Xeon).", "HSE06 single point, 4 runs (164 atoms): 462 to 639 s each on 16 vCPUs (AMD EPYC)."]}